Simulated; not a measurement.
{"formula": "Ba2YInSe5", "space_group": "Cmc2_1", "property": "orbital make-up of the electronic states", "method": {"name": "r²SCAN+rVV10, with Löwdin's projections of the states", "program": "our DFT code", "known_error": "In our tests on 61 crystals, our DFT code and VASP agreed within 0.05 eV on a centre and 1 point on a share nine times in ten, but another choice of orbitals often changes a share by 10 to 60% of itself, and typically moves a centre by 0.1 eV, or by 0.3 for an early metal's d and 0.7 for a metal's p."}, "notes": ["Our DFT code projects the states on free atoms' orbitals, made orthogonal by Löwdin's method, and our own script averages over energy, so counts and shares are approximate.", "A shell's centre is the mean energy of the middle 80% of its filled states, over all its element's atoms, and its marks are the means around their 10% and 90% points. Its count includes its share of the bonds, so a formally empty shell has one too.", "Energies are from the valence-band top, and states are counted down to −17 eV. A shell may have gaps between its marks, so its centre is a mean and needn't be a level. Weight in a distant band can pull a mark far out, and the centre too.", "The shares of the highest filled and the lowest empty state are means over any states that are degenerate with them. Those within 0.3 eV can differ, since a flatter band nearby can outweigh that state.", "The rest of the states lies in shells that aren't named, such as most elements' outer s, or in no orbital, as between the atoms. Most metals' empty p shells aren't projected on, so their neighbours' counts and shares take in part of that weight.", "The empty d shell of Ba is projected on for the shares, and not for the counts.", "The d shells of Ba and Y are wide enough to take in part of the neighbours' states, so their weight in the filled states can be too high.", "These states are calculated without spin–orbit coupling, which would split Ba 5p, In 5p and Se 4p.", "The remaining notes are on the crystal's structure and ground state.", "The gap in r²SCAN+rVV10 is typically 20 to 30% too narrow, by our tests."], "values": {"filled_shells": {"Ba 5p": {"electrons_per_atom": 6.0, "centre_eV": -12.16, "lower_mark_eV": -12.8, "upper_mark_eV": -11.1}, "Y 4d": {"electrons_per_atom": 1.8, "centre_eV": null, "lower_mark_eV": null, "upper_mark_eV": -0.9}, "In 5s": {"electrons_per_atom": 1.0, "centre_eV": -5.9, "lower_mark_eV": -12.5, "upper_mark_eV": -3.8}, "In 5p": {"electrons_per_atom": 1.6, "centre_eV": null, "lower_mark_eV": null, "upper_mark_eV": -1.6}, "Se 4p": {"electrons_per_atom": 5.0, "centre_eV": -1.58, "lower_mark_eV": -3.4, "upper_mark_eV": -0.5}}, "shares_within_0.3_eV_of_the_valence_band_top_percent": {"Se 4p": 91, "Ba 5d": 3, "Y 4d": 2, "In 5p": 1, "the rest": 2}, "shares_within_0.3_eV_of_the_conduction_band_bottom_percent": {"In 5s": 38, "Se 4p": 28, "In 5p": 9, "Ba 5d": 7, "Y 4d": 3, "the rest": 16}, "shares_of_the_highest_filled_state_percent": {"Se 4p": 95, "Ba 5d": 1, "Y 4d": 1, "In 5p": 1, "the rest": 2}, "shares_of_the_lowest_empty_state_percent": {"In 5s": 39, "Se 4p": 24, "In 5p": 8, "Ba 5d": 7, "Y 4d": 2, "the rest": 20}}, "structure": {"cell": {"a": 4.27, "b": 18.811, "c": 13.322}, "sites": [["Ba", "4a", 0, 0.1172, 0], ["Ba", "4a", 0, 0.1325, 0.3679], ["Y", "4a", 0, 0.2107, 0.6639], ["In", "4a", 0, 0.4482, 0.2449], ["Se", "4a", 0, 0.05, 0.6314], ["Se", "4a", 0, 0.291, 0.0238], ["Se", "4a", 0, 0.3129, 0.3127], ["Se", "4a", 0, 0.3568, 0.6813], ["Se", "4a", 0, 0.4948, 0.9163]], "relaxed_in": "r²SCAN+rVV10", "starting_structure": "a measured one from the Crystallography Open Database"}, "ground_state": {"method": "r²SCAN+rVV10", "program": "our DFT code", "energy_above_hull_meV_per_atom": 0, "magnetic_order": "none"}, "notes_on_the_results": {"notes": ["Part of Y 4d lies far down, among the s bands, which pull its lower mark down to −10.9 eV, and can pull its centre too, which comes out at −2.65 eV, so neither is given as a value.", "Part of In 5p lies far down, among the s bands, which pull its lower mark down to −12.5 eV, and can pull its centre too, which comes out at −5.15 eV, so neither is given as a value.", "The highest energy at which Ba 5p holds most of the states is −11.93 eV, with no empty range between that and the next filled states."]}, "run_times": {"this_property": ["Our DFT code, r²SCAN+rVV10 single point with density of states, 2 runs (18 atoms, 108 k-points, 845-point k-mesh for the density of states): 2.6 to 2.7 min each on 16 vCPUs (AMD EPYC).", "Of these, the runs added for the analysis of the shells (methods run: r²SCAN+rVV10) used 42 vCPU-minutes.", "Of these, the runs added for the analysis of the band edges (methods run: r²SCAN+rVV10) used 43 vCPU-minutes.", "A calculation may also rest on runs that weren't added for it."]}}